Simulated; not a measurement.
{"formula": "LaScSb2", "space_group": "R-3m", "property": "plasma frequency and Fermi velocity", "method": {"name": "r²SCAN+rVV10", "program": "The DFT code and BoltzTraP2 26.3.1", "known_error": "In our tests on 28 metals, its plasma frequencies missed the measured ones by 13% in the median and were mostly too high, most of all in the magnets Fe and FeSn, at 1.7 and 2.6 times the measured."}, "notes": ["BoltzTraP2 interpolated the bands from 512 irreducible k-points. The sums over the Fermi surface are at 300 K, without spin–orbit coupling. The plasma frequency is Drude's, unscreened. All electrons are taken to have one mean free path λ, which isn't calculated. Correlations that make electrons heavier are left out."], "values": {"plasma_frequency_eV": 2.02, "rms_fermi_velocity_1e5_m_per_s": 6.01, "resistivity_times_mean_free_path_1e-16_ohm_m2": 73.4, "lowest_plasma_frequency_eV": 1.99, "highest_plasma_frequency_eV": 2.08, "resistivity_times_mean_free_path_along_best_axis_1e-16_ohm_m2": 69.5, "resistivity_times_mean_free_path_along_worst_axis_1e-16_ohm_m2": 75.5}, "structure": {"cell": {"a": 4.396, "c": 21.336}, "sites": [["La", "3a", 0, 0, 0], ["Sc", "3b", 0, 0, 0.5], ["Sb", "6c", 0, 0, 0.2405]], "relaxed_in": "r²SCAN+rVV10", "starting_structure": "a calculated one from the Alexandria database"}, "ground_state": {"method": "r²SCAN+rVV10", "program": "dft", "energy_above_hull_meV_per_atom": 30, "magnetic_order": "none"}, "notes_on_the_results": {"notes": ["The plasma frequency is 1.99 eV in the ab plane and 2.08 along c, with a root mean square of 2.02. On their own k-mesh, these sums have 0.13 states per eV and atom at the Fermi level.", "The resistivity times λ is 75.5 × 10⁻¹⁶ Ω m² in the ab plane and 69.5 along c, with a harmonic mean of 73.4."]}, "run_times": {"this_property": ["r²SCAN+rVV10 single point with band energies, 2 runs (4 atoms, 392 k-points): 9 s (bands at 88 k-points) and 12 s (bands at 169 k-points) on 4 vCPUs (AMD EPYC).", "r²SCAN+rVV10 single point with band energies, 3 runs (4 atoms, 392 k-points): from 8 s (bands at 320 k-points) to 11 s (bands at 512 k-points) on 16 vCPUs (AMD EPYC), summing to 28 s.", "BoltzTraP2, band interpolation and Boltzmann transport, 3 runs (4 atoms, 4 bands): from 4 s (512 irreducible k-points) to 6 s (88 irreducible k-points) on 4 vCPUs (AMD EPYC), summing to 15 s.", "Together these used 9.9 vCPU-minutes."]}}